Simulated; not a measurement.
{"formula": "ZrCrP", "space_group": "Pnma", "property": "altermagnetism and spin splitting", "method": {"name": "r²SCAN", "program": "dft", "known_error": "Its classing of a given order agreed with a second analysis for all 137 antiferromagnets in our tests, so it is as sure as the calculated order and structure."}, "notes": ["In the calculated order, spins are opposed in all of the Cr–Cr pairs at 2.72 Å and in none at 3.74 Å. The real crystal's pattern can be another.", "The remaining notes are on the crystal's structure and ground state.", "r²SCAN puts the magnetic metals Cr, Fe and Co too low in energy beside many of their compounds, so one that has been made can seem unstable, most of all where that element is among its competing phases.", "r²SCAN can give a metal moments that are too large, or that the real one lacks, and can choose the wrong order.", "r²SCAN's large moments on Cr made several metals' volumes over 5% too large in our tests."], "structure": {"cell": {"a": 6.45, "b": 3.737, "c": 7.659}, "sites": [["Zr", "4c", 0.0275, 0.25, 0.1735], ["Cr", "4c", 0.137, 0.25, 0.5571], ["P", "4c", 0.2674, 0.25, 0.8666]], "relaxed_in": "r²SCAN", "starting_structure": "a calculated one from the Materials Project"}, "values": {"is_altermagnet": false, "largest_spin_moment_within_a_sphere_μB": 2.6, "best_other_order_less_best_altermagnet_meV_per_magnetic_atom": -223}, "ground_state": {"method": "r²SCAN", "program": "dft", "energy_above_hull_meV_per_atom": 21, "magnetic_order": "antiferromagnetic"}, "notes_on_the_results": {"notes": ["It isn't an altermagnet, since an inversion takes one spin's atoms to the other's, which makes the two spins' bands the same at every k-point. Of the orders that were searched, the best altermagnet lies 223 meV per Cr higher. That compares the best order of each sort on the structure and k-points of the search's rougher runs, and so leaves out what each gains by relaxing."]}}